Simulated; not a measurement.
{"formula": "Na2Mn3Cl8", "space_group": "R-3m", "property": "refractive index and optical absorption", "method": {"name": "r²SCAN+U by independent particles, moved to HSE06's gap, without excitons, local fields, phonons or spin–orbit coupling", "program": "dft", "known_error": "We have no test on magnets, and in our tests on 54 other crystals with direct gaps over 1.2 eV, it missed the refractive index measured below the gap by 3% on average."}, "notes": ["In a magnet one shift for all transitions is crude, and those within an ion's own shell, which colour many such crystals, are missing.", "The onsets share the error of HSE06's gap. We have no test on such salts of divalent manganese, and in our tests on ten ionic halides without moments, to which it gave 4 to 6 eV, HSE06 was 1.1 to 2.6 eV narrower than the measured band gap.", "The remaining notes are on the crystal's structure and ground state.", "In our tests on five chlorides and bromides, the gap in r²SCAN with a U was up to 1.5 eV too narrow.", "r²SCAN+U can choose the wrong magnetic order, or give one to a crystal that really has none."], "caution": "The crystal's structure or ground state is in some doubt; see the notes after the results.", "values": {"refractive_index_at_long_wavelengths": 1.7, "electronic_permittivity": 2.9, "refractive_index_at_589_nm": 1.73, "refractive_index_at_589_nm_by_polarisation": {"across c": 1.73, "along c": 1.72}, "birefringence_at_long_wavelengths": 0.015, "birefringence_at_589_nm": 0.016, "abbe_number": 42, "onset_of_direct_absorption_at_1_per_μm_eV": 5.89, "onset_above_band_gap_eV": 0.92, "onset_of_direct_absorption_at_10_per_μm_eV": 6.65, "direct_absorption_at_589_nm_per_μm": 0, "efficiency_of_an_ideal_solar_cell_0.5_μm_thick_by_direct_absorption_percent": 0.0}, "structure": {"cell": {"a": 7.46, "c": 19.616}, "sites": [["Na", "6c", 0, 0, 0.3418], ["Mn", "9d", 0.5, 0, 0.5], ["Cl", "6c", 0, 0, 0.0952], ["Cl", "18h", 0.1585, 0.8415, 0.2399]], "relaxed_in": "r²SCAN+U (U = 1.7 eV on Mn)", "starting_structure": "a measured one from the Crystallography Open Database"}, "ground_state": {"method": "r²SCAN+U", "program": "dft", "energy_above_hull_meV_per_atom": 1, "magnetic_order": "antiferromagnetic", "kind_of_order_is_decided_in_this_method": false}, "notes_on_the_results": {"notes": ["Every transition is moved up by 0.78 eV, which makes the least direct gap 4.97 eV, as in HSE06. That is also its band gap.", "The transition across r²SCAN+U's least direct gap is forbidden or nearly so: its Kane energy 2|p|²/m is under 0.01 eV. The first transition at that point whose mean Kane energy is 1 eV or more lies 1.72 eV higher.", "Direct absorption that is under 1 per μm, but can still matter in a thick piece, begins at the least direct gap of 4.97 eV.", "Some polarisation reaches 1 per μm at 5.60 eV, and at 6.03 eV all of them do, a spread of 0.43 eV. By axis, it is first reached at 6.03 eV across c and 5.60 eV along c.", "Up to 12 eV, the mean ε₂, smoothed, has peaks of 3.4 at 8.7 eV and 4.2 at 11.1 eV.", "The remaining notes are on the crystal's structure and ground state.", "The magnetic order is undecided, since the lowest states are too close to rank with confidence.", "The gap depends on the order: in r²SCAN+U and on the same k-points, another state, with a net moment of 15.0 μB per formula unit, has a gap that is 0.06 eV narrower."]}, "run_times": {"this_property": ["HSE06 single point with band energies (26 atoms, 16 k-points, bands at 2 k-points, spin-polarised): 61 s on 16 vCPUs (AMD EPYC).", "r²SCAN+U single point with independent-particle optics, 2 runs (26 atoms, 64 k-points, spin-polarised): 21 s (1 k-point for the optics, 88 empty bands) and 12 min (146 empty bands) on 16 vCPUs (AMD EPYC).", "Together these used 3.6 vCPU-hours."]}}